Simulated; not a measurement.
{"formula": "La4Cu3Bi8", "space_group": "P-4m2", "property": "a calculation that gave no result", "of": {"calculation": "a search for hops in a learned potential", "settings": {"ion": "Bi", "by": "vacancy"}}, "method": {"name": "a search for hops in a learned potential, for the crystal as relaxed in r²SCAN+rVV10", "program": "UPET 0.3.1, and the DFT code"}, "structure": {"cell": {"a": 4.566, "c": 20.041}, "sites": [["La", "2g", 0, 0.5, 0.1203], ["La", "2g", 0, 0.5, 0.6133], ["Cu", "1a", 0, 0, 0], ["Cu", "1b", 0.5, 0.5, 0], ["Cu", "1c", 0.5, 0.5, 0.5], ["Bi", "2e", 0, 0, 0.2519], ["Bi", "2f", 0.5, 0.5, 0.2533], ["Bi", "2g", 0, 0.5, 0.4311], ["Bi", "2g", 0, 0.5, 0.9243]], "relaxed_in": "r²SCAN+rVV10", "starting_structure": "a calculated one from the Alexandria database"}, "ground_state": {"method": "r²SCAN+rVV10", "program": "dft", "energy_above_hull_meV_per_atom": 13, "magnetic_order": "none"}, "notes_on_the_results": {"notes": ["No barrier is given for Bi by vacancies, since the lowest path that was found between Bi's own sites needs a hop of 3.23 Å, while Cu's lie 2.67 Å from them, so that a cycle of jumps through those, which isn't tried, may be lower. So DFT had no sound path to calculate. The search ran in the learned potential PET-MAD, in a supercell of 120 atoms that repeats every 12.9 Å, with the crystal's lattice held. The vacancy and its saddles were then relaxed again in a cell of 240 atoms (18.3 Å), whose energies are given. In PET-MAD the perfect supercell is slightly unstable: relaxed from small random shifts, its atoms end up to 0.28 Å from their sites, and its energy falls by 0.5 meV per atom, or 0.06 eV in all. The hops are those of the distorted supercell, with one of each kind standing for the rest. The vacancy is lowest at Bi1. It is 0.05 eV higher at Bi2, 0.79 eV higher at Bi4 and 1.13 eV higher at Bi3. Energies are counted from the vacancy's lowest form. The vacancy's lowest hops are one from Bi1 to Bi2, of 3.23 Å along ⟨110⟩, with its saddle at 0.38 eV; one from Bi2 to Bi4, of 4.23 Å in the bc plane, at 1.54 eV in the smaller cell; one from Bi1 to Bi1, of 4.57 Å along a, at 1.82 eV (1.46 in the smaller cell); one from Bi2 to Bi2, of 4.57 Å along a, at 1.82 eV (1.48 in the smaller cell); another from Bi1 to Bi1, of 4.57 Å along a, at 1.86 eV. A saddle that is given only for the smaller cell couldn't be followed into the larger. Of 19 candidate hops, 12 were followed to a saddle. As the potential relaxes them, without DFT, the hops that it followed to a saddle cross the crystal in the ab plane at 0.38 eV, which fails a check and may be far off. That figure doesn't count as a value. Every barrier, place, length and energy here, but the perfect crystal's, comes from structures that the learned potential relaxed and DFT didn't. Within one search, any second potential only recalculates the energies, with no atom moved, and its figures aren't given here."]}, "run_times": {"this_calculation": ["The learned potential PET-MAD, relaxations and nudged elastic bands for a vacancy's hops, then single points of the smaller cell in PET-OMat (119 atoms, at least 12 paths, minima and saddles relaxed again with 239 atoms): 27 min on 16 vCPUs (AMD EPYC)."]}}